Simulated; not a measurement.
{"formula": "Na4Fe2(PO4)3", "space_group": "R-3c", "property": "shifts of the vibrations at Γ with pressure", "method": {"name": "harmonic modes at Γ, from force constants by displacements in r²SCAN+U, in cells with 1% less and more volume, with the shape and atoms relaxed, in the same magnetic order", "program": "The DFT code, with our own scripts for the modes and their slopes", "known_error": "We haven't tested a magnet's slopes against measurement, but in 14 insulators without moments, half of 62 measured slopes, all under 10 cm⁻¹ per GPa, were met within 0.4."}, "notes": ["A Grüneisen parameter is −d ln ν/d ln V, and a slope is that times the frequency over the bulk modulus, both at zero pressure and 0 K.", "A line whose frequency is imaginary or zero is given no shift.", "Under 50 cm⁻¹ neither a Grüneisen parameter nor a slope counts as a value, since a small error in the forces can change them much.", "In our tests, two codes' Grüneisen parameters differed by up to 0.15 for lines above 170 cm⁻¹, and mostly by up to 0.4 for those from 90 to 150, and none under 90 was compared. For a line near 90 cm⁻¹ that pressure softens fast, they were −5.9 and −4.4.", "Polar modes are taken at their transverse frequencies.", "A negative frequency is an imaginary one.", "The remaining notes are on the crystal's structure and ground state.", "In our tests on oxides, the gap in r²SCAN with a U missed measured ones by 0.5 eV on average, and was about as often too wide as too narrow.", "r²SCAN+U can choose the wrong magnetic order, or give one to a crystal that really has none."], "caution": "Some of these results are doubtful; see the notes after them.", "structure": {"cell": {"a": 8.972, "c": 21.062}, "sites": [["Na", "6b", 0, 0, 0], ["Na", "18e", 0.3647, 0, 0.25], ["Fe", "12c", 0, 0, 0.1489], ["P", "18e", 0.7011, 0, 0.25], ["O", "36f", 0.0101, 0.2061, 0.6903], ["O", "36f", 0.016, 0.1873, 0.4172]], "relaxed_in": "r²SCAN+U (U = 2.5 eV on Fe)", "starting_structure": "a measured one from the Crystallography Open Database"}, "values": {"highest_mode_slope_cm-1_per_GPa": null, "highest_mode_gruneisen_parameter": null, "least_gruneisen_parameter_of_modes_from_50_cm-1": null, "modes": [{"frequency_cm-1": -229, "symmetry": "A2g", "allowed_in": "neither Raman nor infrared", "gruneisen_parameter": null, "slope_cm-1_per_GPa": null, "kinetic_energy_and_motion": "O 92%; turns PO₄ groups"}, {"frequency_cm-1": 41, "symmetry": "A2u", "allowed_in": "infrared", "gruneisen_parameter": null, "slope_cm-1_per_GPa": null, "kinetic_energy_and_motion": "O 70%, P 16%; shifts PO₄ groups"}, {"frequency_cm-1": 95, "symmetry": "A2g", "allowed_in": "neither Raman nor infrared", "gruneisen_parameter": null, "slope_cm-1_per_GPa": null, "kinetic_energy_and_motion": "O 82%, Na 17%; turns PO₄ groups"}, {"frequency_cm-1": 99, "symmetry": "Eu", "allowed_in": "infrared", "gruneisen_parameter": null, "slope_cm-1_per_GPa": null, "kinetic_energy_and_motion": "Na 80%, O 15%"}, {"frequency_cm-1": 100, "symmetry": "Eg", "allowed_in": "Raman", "gruneisen_parameter": null, "slope_cm-1_per_GPa": null, "kinetic_energy_and_motion": "O 69%, Fe 16%"}, {"frequency_cm-1": 111, "symmetry": "Eg", "allowed_in": "Raman", "gruneisen_parameter": null, "slope_cm-1_per_GPa": null, "kinetic_energy_and_motion": "Na 75%, O 22%"}, {"frequency_cm-1": 118, "symmetry": "A2g", "allowed_in": "neither Raman nor infrared", "gruneisen_parameter": null, "slope_cm-1_per_GPa": null, "kinetic_energy_and_motion": "Na 73%, O 22%"}, {"frequency_cm-1": 120, "symmetry": "A1u", "allowed_in": "neither Raman nor infrared", "gruneisen_parameter": null, "slope_cm-1_per_GPa": null, "kinetic_energy_and_motion": "O 73%, Fe 16%; turns PO₄ groups"}, {"frequency_cm-1": 124, "symmetry": "Eu", "allowed_in": "infrared", "gruneisen_parameter": null, "slope_cm-1_per_GPa": null, "kinetic_energy_and_motion": "O 65%, Na 17%"}, {"frequency_cm-1": 126, "symmetry": "A2u", "allowed_in": "infrared", "gruneisen_parameter": null, "slope_cm-1_per_GPa": null, "kinetic_energy_and_motion": "Na 82%"}, {"frequency_cm-1": 140, "symmetry": "A1g", "allowed_in": "Raman", "gruneisen_parameter": null, "slope_cm-1_per_GPa": null, "kinetic_energy_and_motion": "O 44%, Fe 33%"}, {"frequency_cm-1": 142, "symmetry": "Eg", "allowed_in": "Raman", "gruneisen_parameter": null, "slope_cm-1_per_GPa": null, "kinetic_energy_and_motion": "Na 71%, O 23%"}, {"frequency_cm-1": 144, "symmetry": "Eu", "allowed_in": "infrared", "gruneisen_parameter": null, "slope_cm-1_per_GPa": null, "kinetic_energy_and_motion": "Na 47%, O 34%"}, {"frequency_cm-1": 147, "symmetry": "Eg", "allowed_in": "Raman", "gruneisen_parameter": null, "slope_cm-1_per_GPa": null, "kinetic_energy_and_motion": "O 59%, Fe 24%"}, {"frequency_cm-1": 148, "symmetry": "Eu", "allowed_in": "infrared", "gruneisen_parameter": null, "slope_cm-1_per_GPa": null, "kinetic_energy_and_motion": "O 59%, Na 27%"}, {"frequency_cm-1": 151, "symmetry": "A1g", "allowed_in": "Raman", "gruneisen_parameter": null, "slope_cm-1_per_GPa": null, "kinetic_energy_and_motion": "Na 75%"}, {"frequency_cm-1": 151, "symmetry": "A2u", "allowed_in": "infrared", "gruneisen_parameter": null, "slope_cm-1_per_GPa": null, "kinetic_energy_and_motion": "O 91%; turns PO₄ groups"}, {"frequency_cm-1": 153, "symmetry": "Eg", "allowed_in": "Raman", "gruneisen_parameter": null, "slope_cm-1_per_GPa": null, "kinetic_energy_and_motion": "O 52%, P 20%, Na 15%; shifts PO₄ groups"}, {"frequency_cm-1": 154, "symmetry": "A1u", "allowed_in": "neither Raman nor infrared", "gruneisen_parameter": null, "slope_cm-1_per_GPa": null, "kinetic_energy_and_motion": "Na 88%"}, {"frequency_cm-1": 167, "symmetry": "A2g", "allowed_in": "neither Raman nor infrared", "gruneisen_parameter": null, "slope_cm-1_per_GPa": null, "kinetic_energy_and_motion": "Fe 40%, Na 40%"}, {"frequency_cm-1": 173, "symmetry": "Eu", "allowed_in": "infrared", "gruneisen_parameter": null, "slope_cm-1_per_GPa": null, "kinetic_energy_and_motion": "Na 75%"}, {"frequency_cm-1": 178, "symmetry": "Eu", "allowed_in": "infrared", "gruneisen_parameter": null, "slope_cm-1_per_GPa": null, "kinetic_energy_and_motion": "Na 56%, Fe 27%"}, {"frequency_cm-1": 178, "symmetry": "Eg", "allowed_in": "Raman", "gruneisen_parameter": null, "slope_cm-1_per_GPa": null, "kinetic_energy_and_motion": "Na 45%, O 40%"}, {"frequency_cm-1": 186, "symmetry": "Eg", "allowed_in": "Raman", "gruneisen_parameter": null, "slope_cm-1_per_GPa": null, "kinetic_energy_and_motion": "O 55%, Fe 34%"}, {"frequency_cm-1": 195, "symmetry": "Eu", "allowed_in": "infrared", "gruneisen_parameter": null, "slope_cm-1_per_GPa": null, "kinetic_energy_and_motion": "O 51%, Na 37%"}, {"frequency_cm-1": 197, "symmetry": "A2u", "allowed_in": "infrared", "gruneisen_parameter": null, "slope_cm-1_per_GPa": null, "kinetic_energy_and_motion": "Na 89%"}, {"frequency_cm-1": 202, "symmetry": "A1g", "allowed_in": "Raman", "gruneisen_parameter": null, "slope_cm-1_per_GPa": null, "kinetic_energy_and_motion": "O 65%, Fe 26%"}, {"frequency_cm-1": 206, "symmetry": "A2u", "allowed_in": "infrared", "gruneisen_parameter": null, "slope_cm-1_per_GPa": null, "kinetic_energy_and_motion": "O 57%, Fe 26%"}, {"frequency_cm-1": 208, "symmetry": "A1u", "allowed_in": "neither Raman nor infrared", "gruneisen_parameter": null, "slope_cm-1_per_GPa": null, "kinetic_energy_and_motion": "O 37%, Fe 34%, Na 27%"}, {"frequency_cm-1": 208, "symmetry": "Eu", "allowed_in": "infrared", "gruneisen_parameter": null, "slope_cm-1_per_GPa": null, "kinetic_energy_and_motion": "Na 58%, O 33%"}, {"frequency_cm-1": 218, "symmetry": "Eg", "allowed_in": "Raman", "gruneisen_parameter": null, "slope_cm-1_per_GPa": null, "kinetic_energy_and_motion": "O 53%, Na 33%"}, {"frequency_cm-1": 221, "symmetry": "A2g", "allowed_in": "neither Raman nor infrared", "gruneisen_parameter": null, "slope_cm-1_per_GPa": null, "kinetic_energy_and_motion": "Fe 44%, O 24%, Na 23%"}, {"frequency_cm-1": 227, "symmetry": "Eu", "allowed_in": "infrared", "gruneisen_parameter": null, "slope_cm-1_per_GPa": null, "kinetic_energy_and_motion": "Na 50%, O 49%"}, {"frequency_cm-1": 228, "symmetry": "A2g", "allowed_in": "neither Raman nor infrared", "gruneisen_parameter": null, "slope_cm-1_per_GPa": null, "kinetic_energy_and_motion": "O 51%, Na 36%"}, {"frequency_cm-1": 229, "symmetry": "A2g", "allowed_in": "neither Raman nor infrared", "gruneisen_parameter": null, "slope_cm-1_per_GPa": null, "kinetic_energy_and_motion": "O 63%, P 23%; shifts PO₄ groups"}, {"frequency_cm-1": 233, "symmetry": "Eg", "allowed_in": "Raman", "gruneisen_parameter": null, "slope_cm-1_per_GPa": null, "kinetic_energy_and_motion": "O 59%, Na 27%"}, {"frequency_cm-1": 239, "symmetry": "Eu", "allowed_in": "infrared", "gruneisen_parameter": null, "slope_cm-1_per_GPa": null, "kinetic_energy_and_motion": "O 60%, Na 23%"}, {"frequency_cm-1": 263, "symmetry": "A2u", "allowed_in": "infrared", "gruneisen_parameter": null, "slope_cm-1_per_GPa": null, "kinetic_energy_and_motion": "Na 70%, Fe 22%"}, {"frequency_cm-1": 267, "symmetry": "A1u", "allowed_in": "neither Raman nor infrared", "gruneisen_parameter": null, "slope_cm-1_per_GPa": null, "kinetic_energy_and_motion": "Na 48%, O 38%"}, {"frequency_cm-1": 269, "symmetry": "A1g", "allowed_in": "Raman", "gruneisen_parameter": null, "slope_cm-1_per_GPa": null, "kinetic_energy_and_motion": "O 53%, Fe 27%; shifts PO₄ groups"}, {"frequency_cm-1": 284, "symmetry": "A1u", "allowed_in": "neither Raman nor infrared", "gruneisen_parameter": null, "slope_cm-1_per_GPa": null, "kinetic_energy_and_motion": "Fe 43%, Na 27%, O 21%"}, {"frequency_cm-1": 284, "symmetry": "A2u", "allowed_in": "infrared", "gruneisen_parameter": null, "slope_cm-1_per_GPa": null, "kinetic_energy_and_motion": "O 66%, Fe 21%; stretches Fe–O"}, {"frequency_cm-1": 286, "symmetry": "Eu", "allowed_in": "infrared", "gruneisen_parameter": null, "slope_cm-1_per_GPa": null, "kinetic_energy_and_motion": "O 47%, Fe 44%"}, {"frequency_cm-1": 297, "symmetry": "Eu", "allowed_in": "infrared", "gruneisen_parameter": null, "slope_cm-1_per_GPa": null, "kinetic_energy_and_motion": "Fe 47%, O 41%; stretches Fe–O"}, {"frequency_cm-1": 298, "symmetry": "Eg", "allowed_in": "Raman", "gruneisen_parameter": null, "slope_cm-1_per_GPa": null, "kinetic_energy_and_motion": "O 50%, Fe 36%; stretches Fe–O"}, {"frequency_cm-1": 306, "symmetry": "Eg", "allowed_in": "Raman", "gruneisen_parameter": null, "slope_cm-1_per_GPa": null, "kinetic_energy_and_motion": "Fe 51%, O 36%"}, {"frequency_cm-1": 386, "symmetry": "Eu", "allowed_in": "infrared", "gruneisen_parameter": null, "slope_cm-1_per_GPa": null, "kinetic_energy_and_motion": "O 98%; bends PO₄ groups"}, {"frequency_cm-1": 420, "symmetry": "A1u", "allowed_in": "neither Raman nor infrared", "gruneisen_parameter": null, "slope_cm-1_per_GPa": null, "kinetic_energy_and_motion": "O 95%; bends PO₄ groups"}, {"frequency_cm-1": 424, "symmetry": "A1g", "allowed_in": "Raman", "gruneisen_parameter": null, "slope_cm-1_per_GPa": null, "kinetic_energy_and_motion": "O 99%; bends PO₄ groups"}, {"frequency_cm-1": 429, "symmetry": "Eg", "allowed_in": "Raman", "gruneisen_parameter": null, "slope_cm-1_per_GPa": null, "kinetic_energy_and_motion": "O 96%; bends PO₄ groups"}, {"frequency_cm-1": 431, "symmetry": "Eu", "allowed_in": "infrared", "gruneisen_parameter": null, "slope_cm-1_per_GPa": null, "kinetic_energy_and_motion": "O 98%; bends PO₄ groups"}, {"frequency_cm-1": 439, "symmetry": "Eg", "allowed_in": "Raman", "gruneisen_parameter": null, "slope_cm-1_per_GPa": null, "kinetic_energy_and_motion": "O 97%; bends PO₄ groups"}, {"frequency_cm-1": 441, "symmetry": "A1g", "allowed_in": "Raman", "gruneisen_parameter": null, "slope_cm-1_per_GPa": null, "kinetic_energy_and_motion": "O 97%; bends PO₄ groups"}, {"frequency_cm-1": 442, "symmetry": "A1u", "allowed_in": "neither Raman nor infrared", "gruneisen_parameter": null, "slope_cm-1_per_GPa": null, "kinetic_energy_and_motion": "O 98%; bends PO₄ groups"}, {"frequency_cm-1": 530, "symmetry": "Eu", "allowed_in": "infrared", "gruneisen_parameter": null, "slope_cm-1_per_GPa": null, "kinetic_energy_and_motion": "O 67%, P 32%; bends PO₄ groups"}, {"frequency_cm-1": 535, "symmetry": "A2u", "allowed_in": "infrared", "gruneisen_parameter": null, "slope_cm-1_per_GPa": null, "kinetic_energy_and_motion": "O 61%, P 36%; bends PO₄ groups"}, {"frequency_cm-1": 546, "symmetry": "Eg", "allowed_in": "Raman", "gruneisen_parameter": null, "slope_cm-1_per_GPa": null, "kinetic_energy_and_motion": "O 72%, P 27%; bends PO₄ groups"}, {"frequency_cm-1": 547, "symmetry": "A2g", "allowed_in": "neither Raman nor infrared", "gruneisen_parameter": null, "slope_cm-1_per_GPa": null, "kinetic_energy_and_motion": "O 71%, P 28%; bends PO₄ groups"}, {"frequency_cm-1": 557, "symmetry": "Eg", "allowed_in": "Raman", "gruneisen_parameter": null, "slope_cm-1_per_GPa": null, "kinetic_energy_and_motion": "O 73%, P 25%; bends PO₄ groups"}, {"frequency_cm-1": 560, "symmetry": "Eu", "allowed_in": "infrared", "gruneisen_parameter": null, "slope_cm-1_per_GPa": null, "kinetic_energy_and_motion": "O 70%, P 29%; bends PO₄ groups"}, {"frequency_cm-1": 566, "symmetry": "A1g", "allowed_in": "Raman", "gruneisen_parameter": null, "slope_cm-1_per_GPa": null, "kinetic_energy_and_motion": "O 71%, P 26%; bends PO₄ groups"}, {"frequency_cm-1": 568, "symmetry": "A1u", "allowed_in": "neither Raman nor infrared", "gruneisen_parameter": null, "slope_cm-1_per_GPa": null, "kinetic_energy_and_motion": "O 71%, P 28%; bends PO₄ groups"}, {"frequency_cm-1": 602, "symmetry": "A2u", "allowed_in": "infrared", "gruneisen_parameter": null, "slope_cm-1_per_GPa": null, "kinetic_energy_and_motion": "O 71%, P 28%; bends PO₄ groups"}, {"frequency_cm-1": 610, "symmetry": "Eg", "allowed_in": "Raman", "gruneisen_parameter": null, "slope_cm-1_per_GPa": null, "kinetic_energy_and_motion": "O 70%, P 28%; bends PO₄ groups"}, {"frequency_cm-1": 629, "symmetry": "Eu", "allowed_in": "infrared", "gruneisen_parameter": null, "slope_cm-1_per_GPa": null, "kinetic_energy_and_motion": "O 71%, P 26%; bends PO₄ groups"}, {"frequency_cm-1": 635, "symmetry": "A2g", "allowed_in": "neither Raman nor infrared", "gruneisen_parameter": null, "slope_cm-1_per_GPa": null, "kinetic_energy_and_motion": "O 73%, P 23%; bends PO₄ groups"}, {"frequency_cm-1": 809, "symmetry": "A2g", "allowed_in": "neither Raman nor infrared", "gruneisen_parameter": null, "slope_cm-1_per_GPa": null, "kinetic_energy_and_motion": "P 51%, O 49%; stretches P–O antisymmetrically"}, {"frequency_cm-1": 851, "symmetry": "A2u", "allowed_in": "infrared", "gruneisen_parameter": null, "slope_cm-1_per_GPa": null, "kinetic_energy_and_motion": "O 57%, P 43%; stretches P–O antisymmetrically"}, {"frequency_cm-1": 973, "symmetry": "Eu", "allowed_in": "infrared", "gruneisen_parameter": null, "slope_cm-1_per_GPa": null, "kinetic_energy_and_motion": "O 91%; stretches P–O"}, {"frequency_cm-1": 976, "symmetry": "Eg", "allowed_in": "Raman", "gruneisen_parameter": null, "slope_cm-1_per_GPa": null, "kinetic_energy_and_motion": "O 83%, P 17%; stretches P–O"}, {"frequency_cm-1": 987, "symmetry": "A1u", "allowed_in": "neither Raman nor infrared", "gruneisen_parameter": null, "slope_cm-1_per_GPa": null, "kinetic_energy_and_motion": "O 99%; stretches P–O symmetrically"}, {"frequency_cm-1": 989, "symmetry": "Eu", "allowed_in": "infrared", "gruneisen_parameter": null, "slope_cm-1_per_GPa": null, "kinetic_energy_and_motion": "O 60%, P 40%; stretches P–O antisymmetrically"}, {"frequency_cm-1": 997, "symmetry": "Eg", "allowed_in": "Raman", "gruneisen_parameter": null, "slope_cm-1_per_GPa": null, "kinetic_energy_and_motion": "O 66%, P 34%; stretches P–O antisymmetrically"}, {"frequency_cm-1": 1001, "symmetry": "A1g", "allowed_in": "Raman", "gruneisen_parameter": null, "slope_cm-1_per_GPa": null, "kinetic_energy_and_motion": "O 98%; stretches P–O symmetrically"}, {"frequency_cm-1": 1021, "symmetry": "A2u", "allowed_in": "infrared", "gruneisen_parameter": null, "slope_cm-1_per_GPa": null, "kinetic_energy_and_motion": "O 61%, P 39%; stretches P–O antisymmetrically"}, {"frequency_cm-1": 1025, "symmetry": "Eg", "allowed_in": "Raman", "gruneisen_parameter": null, "slope_cm-1_per_GPa": null, "kinetic_energy_and_motion": "O 63%, P 37%; stretches P–O antisymmetrically"}, {"frequency_cm-1": 1035, "symmetry": "Eu", "allowed_in": "infrared", "gruneisen_parameter": null, "slope_cm-1_per_GPa": null, "kinetic_energy_and_motion": "O 65%, P 35%; stretches P–O antisymmetrically"}, {"frequency_cm-1": 1044, "symmetry": "Eg", "allowed_in": "Raman", "gruneisen_parameter": null, "slope_cm-1_per_GPa": null, "kinetic_energy_and_motion": "O 61%, P 39%; stretches P–O antisymmetrically"}, {"frequency_cm-1": 1046, "symmetry": "A1g", "allowed_in": "Raman", "gruneisen_parameter": null, "slope_cm-1_per_GPa": null, "kinetic_energy_and_motion": "O 60%, P 39%; stretches P–O antisymmetrically"}, {"frequency_cm-1": 1054, "symmetry": "Eu", "allowed_in": "infrared", "gruneisen_parameter": null, "slope_cm-1_per_GPa": null, "kinetic_energy_and_motion": "O 60%, P 40%; stretches P–O antisymmetrically"}, {"frequency_cm-1": 1067, "symmetry": "A2g", "allowed_in": "neither Raman nor infrared", "gruneisen_parameter": null, "slope_cm-1_per_GPa": null, "kinetic_energy_and_motion": "O 58%, P 41%; stretches P–O antisymmetrically"}, {"frequency_cm-1": 1155, "symmetry": "A1u", "allowed_in": "neither Raman nor infrared", "gruneisen_parameter": null, "slope_cm-1_per_GPa": null, "kinetic_energy_and_motion": "O 62%, P 38%; stretches P–O antisymmetrically"}], "bulk_modulus_GPa": 97, "percent_change_of_axes_for_1_percent_of_volume": {"a": 0.23, "c": 0.54}}, "ground_state": {"method": "r²SCAN+U", "program": "dft", "energy_above_hull_meV_per_atom": 14, "magnetic_order": "antiferromagnetic"}, "notes_on_the_results": {"notes": ["In frozen waves, with the same functional and other k-points, the mode nearest to the one at 229i cm⁻¹ lies at 185i, so that frequency is doubtful.", "In frozen waves, with the same functional and other k-points, the mode nearest to the one at 41 cm⁻¹ lies at 70, so that frequency is doubtful.", "In frozen waves, with the same functional and other k-points, the mode nearest to the one at 1155 cm⁻¹ lies at 1067, so that frequency is doubtful.", "An imaginary frequency means that in r²SCAN+U the crystal would distort along that vibration. Moving the atoms along the vibration at 229i cm⁻¹ would lower the space group to R-3.", "No shift counts as a value, since the structure is unstable as calculated.", "Its harmonic spectrum, by frozen waves, has a mode of 185i cm⁻¹ at Γ, so the crystal may distort at 0 K, and all of this is for the undistorted structure."]}, "run_times": {"this_property": ["r²SCAN+U relaxation in a fixed cell, 5 runs (42 atoms, 108 k-points, spin-polarised): from 49 s (1 step) to 2.0 min (5 steps) on 16 vCPUs (AMD EPYC), summing to 7.3 min.", "r²SCAN+U finite-difference Γ-point phonons with their ground state, 3 runs (42 atoms, 108 k-points, spin-polarised): 2.5 to 3.3 h each on 16 vCPUs (Intel Xeon), summing to 8.7 h.", "Together these used 140 vCPU-hours."]}}